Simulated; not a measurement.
{"formula": "ScP3O9", "space_group": "Cc", "property": "spin–orbit splittings at the band edges", "method": {"name": "r²SCAN with spin–orbit coupling", "program": "dft", "known_error": "In our tests on 11 semiconductors with no atom heavier than tellurium, r²SCAN's split-off energies were typically 5% under the measured ones (in Carrier and Wei, arXiv:cond-mat/0403409), while its gaps are usually too narrow, and its spin splittings have had only one test against measurement (Sakano et al., arXiv:1205.3005)."}, "notes": ["The bands, and so the gap, were made self-consistent with spin–orbit coupling, with no atom moved.", "Coordinates of k are in the reciprocal axes of the conventional cell.", "The remaining notes are on the crystal's structure and ground state.", "The gap in r²SCAN is typically 20 to 30% too narrow, by our tests."], "caution": "The crystal's structure or ground state is in some doubt; see the notes after the results.", "structure": {"cell": {"a": 13.619, "b": 6.569, "c": 9.718, "beta": 127.13}, "sites": [["Sc", "4a", 0, 0.2358, 0], ["P", "4a", 0.1439, 0.1044, 0.829], ["P", "4a", 0.2417, 0.4329, 0.7285], ["P", "4a", 0.3543, 0.0851, 0.6691], ["O", "4a", 0.0397, 0.1228, 0.8393], ["O", "4a", 0.1285, 0.0444, 0.2018], ["O", "4a", 0.1536, 0.4182, 0.0952], ["O", "4a", 0.1709, 0.323, 0.7908], ["O", "4a", 0.2599, 0.2615, 0.6295], ["O", "4a", 0.2692, 0.067, 0.0145], ["O", "4a", 0.3621, 0.4905, 0.3824], ["O", "4a", 0.3974, 0.0217, 0.3318], ["O", "4a", 0.4488, 0.1678, 0.653]], "relaxed_in": "r²SCAN", "starting_structure": "a calculated one from the Materials Cloud three-dimensional crystals database, as copied in the data set Massive Atomic Diversity"}, "values": {"r²SCAN_gap_without_the_coupling_eV": 5.82, "r²SCAN_gap_with_the_coupling_eV": 5.81, "valence_top_at": "near k = (0.54, 0, −0.63)", "conduction_bottom_at": "Γ", "valence_spin_splitting_meV": 0, "conduction_spin_splitting_meV": 0, "conduction_spin_splitting_coefficient_α_eV_Å": "under 0.05"}, "ground_state": {"method": "r²SCAN", "program": "dft", "energy_above_hull_meV_per_atom": 8, "magnetic_order": "none"}, "notes_on_the_results": {"notes": ["Without the coupling, neither edge is a threefold level that lies clear of the other bands, so no split-off energy is given.", "Spins at the valence edge: the band's two branches lie within 1 meV of each other. The edge is a valley away from the k-points at which time reversal makes them meet, so it has no linear coefficient.", "Spins at the conduction edge: the band's two branches lie within 1 meV of each other. Near Γ they have no splitting that is linear in k, or one with a coefficient under 0.05 eV Å.", "The remaining notes are on the crystal's structure and ground state.", "The crystal lies 8 meV per atom above another structure of this formula, one from the Materials Project in space group I-43d."]}, "run_times": {"this_property": ["r²SCAN+SOC single point with band energies (26 atoms, 36 k-points, with a search for the band edges over many further k-points): 81 s on 16 vCPUs (AMD EPYC)."]}}